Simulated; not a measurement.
{"formula": "Zr2CN", "space_group": "P4/mmm", "property": "electric field gradients and quadrupole couplings", "method": {"name": "r²SCAN", "program": "dft", "known_error": "In our tests on 74 crystals, 83 quadrupole couplings of various elements lay typically 10% from the measured ones, and within 25% four times in five, though small ones can be far off."}, "notes": ["The gradients are for atoms at rest. Vzz is the tensor's principal value of largest size. A coupling is the size of eQVzz/h, for the isotope's tabulated quadrupole moment Q (Stone, IAEA, INDC(NDS)-0833, 2021). A site's number counts its element's sites in the structure's order."], "caution": "Some of these results are doubtful; see the notes after them.", "values": {"sites": {"Zr1": {"Vzz_1e21_V_per_m2": -8.68, "asymmetry": 0.0, "isotope": "91Zr", "quadrupole_coupling_size_MHz": 37.0, "highest_NQR_line_MHz": 11.1}, "Zr2": {"Vzz_1e21_V_per_m2": 8.01, "asymmetry": 0.0, "isotope": "91Zr", "quadrupole_coupling_size_MHz": 34.1, "highest_NQR_line_MHz": 10.2}, "C": {"Vzz_1e21_V_per_m2": 0.08, "asymmetry": 0.0}, "N": {"Vzz_1e21_V_per_m2": -0.38, "asymmetry": 0.0, "Vzz_axis": "along c (towards a neighbouring Zr)", "isotope": "14N", "quadrupole_coupling_size_MHz": 0.188, "highest_NQR_line_MHz": 0.141}}}, "structure": {"cell": {"a": 3.289, "c": 4.642}, "sites": [["Zr", "1a", 0, 0, 0], ["Zr", "1d", 0.5, 0.5, 0.5], ["C", "1b", 0, 0, 0.5], ["N", "1c", 0.5, 0.5, 0]], "relaxed_in": "r²SCAN", "starting_structure": "a calculated one from the Open Quantum Materials Database"}, "ground_state": {"method": "r²SCAN", "program": "dft", "energy_above_hull_meV_per_atom": 9, "magnetic_order": "none"}, "notes_on_the_results": {"notes": ["At N, a coarser mesh of k-points changes the gradient by 7%.", "By Löwdin's projections, N's p orbital along the axis of Vzz holds 1.42 electrons, and the two across it 1.42 each on average. These counts move charge from anions to cations, so they compare only between sites with like neighbours, and to about 0.03 electron. In our tests an imbalance of under 0.2 electron followed the gradient poorly.", "At Zr1, Zr2 and C, a coarser mesh of k-points may change the gradient by up to a quarter, or by 0.04 × 10²¹ V/m² where it is small.", "The remaining notes are on the crystal's structure and ground state.", "The crystal lies 9 meV per atom above another structure of this formula, one from our own calculations in space group I4_1/amd."]}, "run_times": {"this_property": ["r²SCAN single point with electric field gradients (4 atoms, 19,584 k-points): 8 s on 16 vCPUs (AMD EPYC).", "r²SCAN single point with electric field gradients (4 atoms, 7,776 k-points): 13 s on 4 vCPUs (AMD EPYC).", "r²SCAN single point (4 atoms, 3,920 k-points): 9 s on 4 vCPUs (AMD EPYC).", "Together these used 3.6 vCPU-minutes."]}}